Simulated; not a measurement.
{"formula": "La3Ni3Al2", "space_group": "Pnma", "property": "electric field gradients and quadrupole couplings", "method": {"name": "r²SCAN", "program": "our DFT code", "known_error": "In our tests on 74 crystals, 83 quadrupole couplings of various elements lay typically 10% from the measured ones, and within 25% four times in five, though small ones can be far off."}, "notes": ["The gradients are for atoms at rest. Vzz is the tensor's principal value of largest size. A coupling is the size of eQVzz/h, for the isotope's tabulated quadrupole moment Q (Stone, IAEA, INDC(NDS)-0833, 2021). A site's number counts its element's sites in the structure's order."], "caution": "Some of these results are doubtful; see the notes after them.", "structure": {"cell": {"a": 7.793, "b": 13.818, "c": 6.466}, "sites": [["La", "4c", 0.1064, 0.25, 0.1197], ["La", "8d", 0.031, 0.6054, 0.3454], ["Ni", "4c", 0.2701, 0.25, 0.5491], ["Ni", "8d", 0.1158, 0.0473, 0.0996], ["Al", "8d", 0.1861, 0.5831, 0.8663]], "relaxed_in": "r²SCAN", "starting_structure": "a calculated one from the Alexandria database"}, "values": {"sites": {"La1": {"Vzz_1e21_V_per_m2": 7.85, "asymmetry": 0.03, "isotope": "139La", "quadrupole_coupling_size_MHz": 39.1, "highest_NQR_line_MHz": 8.38}, "La2": {"Vzz_1e21_V_per_m2": 9.69, "asymmetry": 0.53, "isotope": "139La", "quadrupole_coupling_size_MHz": 48.3, "highest_NQR_line_MHz": 10.0}, "Ni1": {"Vzz_1e21_V_per_m2": 7.29, "asymmetry": 0.72, "isotope": "61Ni", "quadrupole_coupling_size_MHz": 28.5, "highest_NQR_line_MHz": 15.4}, "Ni2": {"Vzz_1e21_V_per_m2": 9.66, "asymmetry": 0.46, "isotope": "61Ni", "quadrupole_coupling_size_MHz": 37.8, "highest_NQR_line_MHz": 19.6}, "Al": {"Vzz_1e21_V_per_m2": -2.4, "asymmetry": 0.53, "Vzz_axis": "at 18° to its shortest bond (to Ni)", "isotope": "27Al", "quadrupole_coupling_size_MHz": 8.51, "highest_NQR_line_MHz": 2.43}}}, "ground_state": {"method": "r²SCAN", "program": "our DFT code", "energy_above_hull_meV_per_atom": 12, "magnetic_order": "none"}, "notes_on_the_results": {"notes": ["By Löwdin's projections, Al's p orbital along the axis of Vzz holds 0.87 electrons, and the two across it 0.78 each on average. These counts move charge from anions to cations, so they compare only between sites with like neighbours, and to about 0.03 electron. In our tests an imbalance of under 0.2 electron followed the gradient poorly.", "The gradient at Ni1 and Ni2 is less sure than the known error says. In our repeats of gradients over 0.3 × 10²¹ V/m² that passed our other checks, our DFT code's and VASP's sizes differed by over a quarter at 17 of 48 sites of Ni and 12 of 44 of Ir, against 4% of all others.", "At La1, La2, Ni1 and Ni2, a coarser mesh of k-points may change the gradient by up to a quarter, or by 0.04 × 10²¹ V/m² where it is small."]}, "run_times": {"this_property": ["Our DFT code, r²SCAN single point with electric field gradients, 2 runs (32 atoms): 38 s (80 k-points) and 46 s (150 k-points) on 16 vCPUs (Intel Xeon).", "Our DFT code, r²SCAN single point (32 atoms, 144 k-points): 87 s on 16 vCPUs (Intel Xeon).", "Together these used 46 vCPU-minutes."]}}